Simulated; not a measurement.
{"material": "Hf0.5Zr0.5O2 with Al on 6.25% of the cation sites and compensating vacancies on 1.56% of the O sites, as a (001) film at -1% biaxial strain", "wanted": "its permittivity, stiffness and piezoelectric constants", "series": ["Hf0.5Zr0.5O2 with 2 Al on cation sites and 1 anion vacancy, in a cell of 32 formula units, as a (001) film: the strain changes", "Fluorite oxides with 2 Al on cation sites and 1 anion vacancy, in a cell of 32 formula units, as a (001) film at -1% strain: the host changes", "Hf0.5Zr0.5O2 with 2 X on cation sites and 1 anion vacancy, in a cell of 32 formula units, as a (001) film at -1% strain: the element X changes"], "method": "Plane-wave PAW DFT in our DFT code, at 0 K, in a neutral periodic cell of 32 formula units, Hf15Zr15Al2O63, with a smooth cutoff centred at 570 eV (510 in HSE06). Structures were searched with the learned potential PET-MAD, and relaxed on the forces of r²SCAN+rVV10. The cations are in one fixed quasi-random arrangement. Vacancies and guest anions are on the lowest sites that a search of each stress-free phase found. The search for the tetragonal phase leans against forms in which Hf and Zr lose their eighth bond, so such a form can lie lower. The film is a bulk cell with no surfaces, whose plane is held at this strain from the same composition's stress-free polar phase (positive is tensile). It can stretch and shear out of that plane. The other phases are clamped to that plane, each in the lowest of the orientations that fit it best. One that wasn't found may last in an orientation that fits less well. Values in r²SCAN, PBEsol and LDA are each relaxed again in that functional, on its own lattice. Gaps are between the last filled and the first empty level on four k-points that include Γ, after a search for lower electronic states, and HSE06's are on the r²SCAN+rVV10 structures. Optical permittivities and Born charges are by perturbation theory, on k-points that our DFT code refines. The ions' harmonic response, the stiffness and the Berry phases are by finite differences on the k-point (¼, ¼, ¼).", "definitions": "Permittivities are relative and at fixed strain, stiffnesses are at fixed field, and piezoelectric constants are the proper ones. All are those of one domain, with no part from moving walls, hopping defects or a change of phase. Axes 1, 2 and 3 are x, y and z, which lie along or near each cell's a, b and c. In the polar phase a is the long axis, and c points along the polarisation as counted from the fluorite structure. The tetragonal phase has a cell like the fluorite's, and its fourfold axis is that of its largest shift, which is usually a. d33f is along the normal of the film, with the plane across it clamped. A mean is a third of the trace. Stiffnesses are the slopes of the stress in the strained state, and C13 is that of σ3. The effective polar frequency is that at which one vibration with all the Born charges' strength would give the ions' part of the permittivity. The shifts are means along axis 3, for a field or a strain along it, and linearity is tested only there. Coordinations are Hoppe's effective ones.", "known_errors": ["Mean errors of r²SCAN+rVV10 against measurements at room temperature, with marks that were set beforehand: monoclinic and polar fluorites' static permittivity, 17% on 4 values (mark 25%); bulk yttria-stabilised zirconia's static permittivity, 21% on 4 values (mark 20%) and 44% on 1 change with doping, which misses; doped tetragonal and cubic films' static permittivity, 41% on 6 values (mark 25%), which misses; yttria-stabilised zirconia's optical permittivity, 9% on 1 value (mark 10%).", "For HfO2 and its alloys alone, the sizes were off by these amounts: static permittivity −31 to +145% (8 values).", "For ZrO2 and its alloys alone, the sizes were off by these amounts: static permittivity −11 to +27% (6 values); optical permittivity +9% (1 value).", "Laboratories differ by up to about half on these permittivities. Stiffnesses, piezoelectric constants, strained films and uncompensated vacancies weren't checked against measurements.", "Against denser k-meshes, in one or two doped cells, the semilocal permittivities, stiffnesses and e33 moved by 0.2% at most, and the shears' e by under 2%, but the one k-point splits tetragonal HfO2's two equal principal values by up to 6%.", "In 16 polar cells VASP, along our DFT code's patterns of shifts, differed on average by 2.9% in the ions' part of ε33, 3.7% in e33 and 0.6% in C33.", "In 3 doped hafnias, the standard deviation between two or three quasi-random arrangements was 0 to 2% in the monoclinic phase's mean static permittivity, 1 to 5% in the polar one's, 18 to 39% in the tetragonal one's and 7 to 43% in e33.", "In 5 doped zirconias, the standard deviation between two or three quasi-random arrangements was 0 to 1% in the monoclinic phase's mean static permittivity, 1 to 10% in the polar one's, 2 to 7% in the tetragonal one's and 3 to 32% in e33."], "doubts": ["Some of these results are doubtful; see the notes after them."], "phases": {"polar orthorhombic (Pca2₁)": {"mean_static_permittivity": {"r²SCAN+rVV10": 24.5, "r²SCAN": 25.2, "PBEsol": 25.5, "LDA": 23.9}, "static_permittivity_normal_to_the_film": {"r²SCAN+rVV10": 29.4, "r²SCAN": 30.5, "PBEsol": 29.6, "LDA": 27.5}, "static_permittivity_11_22_33": {"r²SCAN+rVV10": [20.0, 24.0, 29.4], "r²SCAN": [20.3, 25.0, 30.5], "PBEsol": [21.2, 25.6, 29.6], "LDA": [19.9, 24.3, 27.5]}, "mean_optical_permittivity": {"r²SCAN+rVV10": 4.8, "r²SCAN": 4.77, "PBEsol": 5.22, "LDA": 5.22}, "e33_C_per_m2": {"r²SCAN+rVV10": -1.15, "r²SCAN": -0.97, "PBEsol": -0.89, "LDA": -0.91}, "e31_C_per_m2": {"r²SCAN+rVV10": -1.43, "r²SCAN": -1.6, "PBEsol": -1.01, "LDA": -0.54}, "e32_C_per_m2": {"r²SCAN+rVV10": -1.6, "r²SCAN": -1.67, "PBEsol": -1.46, "LDA": -1.31}, "e15_C_per_m2": {"r²SCAN+rVV10": -0.25, "r²SCAN": -0.26, "PBEsol": -0.15, "LDA": -0.01}, "e24_C_per_m2": {"r²SCAN+rVV10": 0.92, "r²SCAN": 1.01, "PBEsol": 1.0, "LDA": 1.03}, "d33f_pm_per_V": {"r²SCAN+rVV10": -3.1, "r²SCAN": -2.66, "PBEsol": -2.34, "LDA": -2.19}, "C11_C22_C33_GPa": {"r²SCAN+rVV10": [370, 403, 413], "r²SCAN": [348, 398, 411], "PBEsol": [361, 387, 399], "LDA": [403, 411, 422]}, "C23_C13_C12_GPa": {"r²SCAN+rVV10": [142, 109, 158], "r²SCAN": [139, 101, 147], "PBEsol": [140, 112, 157], "LDA": [150, 133, 177]}, "C44_C55_C66_GPa": {"r²SCAN+rVV10": [72, 67, 114], "r²SCAN": [70, 61, 106], "PBEsol": [68, 66, 109], "LDA": [75, 77, 120]}, "gap_eV": {"r²SCAN+rVV10": 4.1, "r²SCAN": 4.12, "PBEsol": 3.64, "LDA": 3.65, "HSE06": 5.23}, "lattice_constants_A": {"r²SCAN+rVV10": [5.188, 4.969, 5.081], "r²SCAN": [5.208, 4.98, 5.094], "PBEsol": [5.178, 4.964, 5.075], "LDA": [5.127, 4.928, 5.036]}, "what_explains_them_in_r²SCAN+rVV10": {"angles_deg": [90.2, 90.4, 90.0], "volume_per_cation_site_A3": 32.74, "density_g_per_cm3": 8.095, "by_element": {"Al": {"coordination": 5.1, "bond_A": 1.907, "bader_charge_e": 2.6, "mean_born_charge_e": 3.37, "shift_against_O_pm_per_MV_per_cm": 1.26, "shift_against_O_pm_per_percent_of_strain": -2.13}, "Hf": {"coordination": 6.7, "bond_A": 2.121, "bader_charge_e": 2.73, "mean_born_charge_e": 5.2, "shift_against_O_pm_per_MV_per_cm": 1.01, "shift_against_O_pm_per_percent_of_strain": -0.73}, "Zr": {"coordination": 6.6, "bond_A": 2.129, "bader_charge_e": 2.68, "mean_born_charge_e": 5.29, "shift_against_O_pm_per_MV_per_cm": 1.01, "shift_against_O_pm_per_percent_of_strain": -0.89}, "O": {"coordination": 3.3, "bond_A": 2.108, "bader_charge_e": -1.37, "mean_born_charge_e": -2.6}}, "mean_stress_in_the_plane_GPa": -4.4, "anions'_mean_polar_shift_A": 0.247, "vacancies'_and_guest_anions'_sites": [{"what": "anion vacancy", "bonded_sites": ["Al", "Zr", "Zr"], "nearest_dopant_A": 2.1}], "effective_polar_frequency_per_cm": 295, "ions'_part_of_the_permittivity_33": {"linear": 24.6, "between fields of ±1 MV/cm": 24.7}, "with_the_ions_clamped": {"e33_C_per_m2": 0.59, "C33_GPa": 459}, "ions'_part_of_e33_C_per_m2": {"linear": -1.74, "between strains of ±0.5%": -1.73}}}, "tetragonal (P4₂/nmc)": {"orientation": "It has its fourfold axis in the film's plane.", "mean_static_permittivity": {"r²SCAN+rVV10": 56.8, "r²SCAN": 35.0, "PBEsol": 71.6, "LDA": 38.9}, "static_permittivity_normal_to_the_film": {"r²SCAN+rVV10": 76.2, "r²SCAN": 44.9, "PBEsol": 78.7, "LDA": 49.9}, "static_permittivity's_principal_values": {"r²SCAN+rVV10": [18.3, 57.6, 94.5], "r²SCAN": [18.4, 41.3, 45.2], "PBEsol": [19.5, 64.5, 130.9], "LDA": [19.5, 45.9, 51.3]}, "mean_optical_permittivity": {"r²SCAN+rVV10": 4.8, "r²SCAN": 4.76, "PBEsol": 5.23, "LDA": 5.25}, "gap_eV": {"r²SCAN+rVV10": 4.59, "r²SCAN": 4.54, "PBEsol": 4.08, "LDA": 4.1, "HSE06": 5.72}, "lattice_constants_A": {"r²SCAN+rVV10": [5.188, 4.969, 5.077], "r²SCAN": [5.208, 4.98, 5.1], "PBEsol": [5.178, 4.964, 5.07], "LDA": [5.127, 4.928, 5.022]}, "share_of_Hf_and_Zr_with_eight_bonds_of_those_that_vacancies_allow": {"r²SCAN+rVV10": 0.8, "r²SCAN": 0.57, "PBEsol": 0.8, "LDA": 0.95}, "what_explains_them_in_r²SCAN+rVV10": {"angles_deg": [89.6, 88.5, 90.0], "volume_per_cation_site_A3": 32.7, "density_g_per_cm3": 8.104, "by_element": {"Al": {"coordination": 4.0, "bond_A": 1.81, "bader_charge_e": 2.59, "mean_born_charge_e": 3.23, "shift_against_O_pm_per_MV_per_cm": -1.71}, "Hf": {"coordination": 6.2, "bond_A": 2.111, "bader_charge_e": 2.72, "mean_born_charge_e": 5.21, "shift_against_O_pm_per_MV_per_cm": 3.37}, "Zr": {"coordination": 6.7, "bond_A": 2.145, "bader_charge_e": 2.7, "mean_born_charge_e": 5.34, "shift_against_O_pm_per_MV_per_cm": 2.78}, "O": {"coordination": 3.1, "bond_A": 2.101, "bader_charge_e": -1.37, "mean_born_charge_e": -2.61}}, "mean_stress_in_the_plane_GPa": -4.0, "anions'_mean_tetragonal_shift_along_a_b_c_A": [0.29, 0.01, 0.04], "vacancies'_and_guest_anions'_sites": [{"what": "anion vacancy", "bonded_sites": ["Al", "Hf", "Hf", "Hf"], "nearest_dopant_A": 2.4}], "effective_polar_frequency_per_cm": 181, "ions'_part_of_the_permittivity_33": {"linear": 71.2, "between fields of ±1 MV/cm": 68.6}}}, "monoclinic (P2₁/c)": {"orientation": "It has its long axis (when stress-free) along the film's normal and its twofold axis in the film's plane.", "mean_static_permittivity": {"r²SCAN+rVV10": 17.9, "r²SCAN": 18.1, "PBEsol": 18.7, "LDA": 18.1}, "static_permittivity_normal_to_the_film": {"r²SCAN+rVV10": 15.5, "r²SCAN": 15.7, "PBEsol": 16.1, "LDA": 15.7}, "static_permittivity's_principal_values": {"r²SCAN+rVV10": [15.0, 18.8, 19.8], "r²SCAN": [15.2, 19.0, 20.1], "PBEsol": [15.7, 19.8, 20.6], "LDA": [15.2, 19.4, 19.9]}, "mean_optical_permittivity": {"r²SCAN+rVV10": 4.65, "r²SCAN": 4.62, "PBEsol": 5.04, "LDA": 5.06}, "gap_eV": {"r²SCAN+rVV10": 4.3, "r²SCAN": 4.3, "PBEsol": 3.73, "LDA": 3.72, "HSE06": 5.41}, "lattice_constants_A": {"r²SCAN+rVV10": [5.188, 4.969, 5.297], "r²SCAN": [5.208, 4.98, 5.325], "PBEsol": [5.178, 4.964, 5.302], "LDA": [5.127, 4.928, 5.251]}, "what_explains_them_in_r²SCAN+rVV10": {"angles_deg": [98.2, 90.5, 90.0], "volume_per_cation_site_A3": 33.78, "density_g_per_cm3": 7.845, "by_element": {"Al": {"coordination": 5.2, "bond_A": 1.92, "bader_charge_e": 2.59, "mean_born_charge_e": 3.35, "shift_against_O_pm_per_MV_per_cm": 0.74}, "Hf": {"coordination": 6.6, "bond_A": 2.115, "bader_charge_e": 2.71, "mean_born_charge_e": 5.12, "shift_against_O_pm_per_MV_per_cm": 0.4}, "Zr": {"coordination": 6.5, "bond_A": 2.122, "bader_charge_e": 2.68, "mean_born_charge_e": 5.21, "shift_against_O_pm_per_MV_per_cm": 0.44}, "O": {"coordination": 3.3, "bond_A": 2.105, "bader_charge_e": -1.37, "mean_born_charge_e": -2.57}}, "mean_stress_in_the_plane_GPa": -4.3, "vacancies'_and_guest_anions'_sites": [{"what": "anion vacancy", "bonded_sites": ["Al", "Hf", "Zr"], "nearest_dopant_A": 2.0}], "effective_polar_frequency_per_cm": 355, "ions'_part_of_the_permittivity_33": {"linear": 11.0, "between fields of ±1 MV/cm": 11.0}}}}, "changes": {"from": "Hf0.5Zr0.5O2 with Al on 6.25% of the cation sites and compensating vacancies on 1.56% of the O sites, as a (001) film at 0% biaxial strain", "the polar phase's static permittivity normal to the film": {"r²SCAN+rVV10": -0.7, "r²SCAN": 0.4, "PBEsol": -1.8, "LDA": -1.1, "methods_agree_on_the_sign": "no"}, "the polar phase's e33, in C/m²": {"r²SCAN+rVV10": 0.22, "r²SCAN": 0.16, "PBEsol": 0.49, "LDA": 0.38, "methods_agree_on_the_sign": "yes"}, "the polar phase's d33 with its plane clamped, in pm/V": {"r²SCAN+rVV10": 0.62, "r²SCAN": 0.26, "PBEsol": 1.74, "LDA": 1.1, "methods_agree_on_the_sign": "yes"}, "the tetragonal phase's static permittivity normal to the film, with its fourfold axis in the film's plane": {"r²SCAN+rVV10": 26.3, "r²SCAN": 11.1, "PBEsol": 45.6, "LDA": -0.7, "methods_agree_on_the_sign": "no", "note": "In at least one method the other case's tetragonal cell is far from its pure phase."}, "the monoclinic phase's static permittivity normal to the film, with its long axis (when stress-free) along the film's normal and its twofold axis in the film's plane": {"r²SCAN+rVV10": 0.0, "r²SCAN": -0.1, "PBEsol": 0.0, "LDA": 0.3, "methods_agree_on_the_sign": "too close to tell"}}, "r²SCAN+rVV10_structure_of_the_polar_phase": {"cell_A": [[10.375, 0.0, 0.0], [0.0, 9.937, 0.0], [-0.076, -0.043, 10.162]], "fractional_positions": {"Al": "0.0028 0.9939 0.9941; 0.7826 0.5048 0.7302", "Hf": "0.9841 0.9926 0.4981; 0.0140 0.7675 0.2410; 0.9864 0.4944 0.4985; 0.0030 0.2530 0.7517; 0.7348 0.7586 0.4999; 0.7366 0.2679 0.5140; 0.5175 0.7490 0.7483; 0.5176 0.7527 0.2485; 0.4753 0.4883 0.0046; 0.4852 0.4910 0.5060; 0.5106 0.2594 0.7516; 0.2689 0.9902 0.2508; 0.2343 0.7595 0.0015; 0.2331 0.7601 0.4994; 0.2272 0.2524 0.0008", "Zr": "0.0135 0.7606 0.7516; 0.9786 0.4914 0.9944; 0.0172 0.2545 0.2501; 0.7671 0.9901 0.7553; 0.7556 0.9916 0.2533; 0.7369 0.7481 0.9865; 0.7677 0.4903 0.2547; 0.7293 0.2713 0.9864; 0.4905 0.9875 0.0028; 0.4857 0.9913 0.5043; 0.5213 0.2589 0.2584; 0.2654 0.9891 0.7551; 0.2589 0.4916 0.7507; 0.2642 0.4900 0.2535; 0.2343 0.2586 0.5041", "O": "0.8666 0.8510 0.8678; 0.8835 0.8596 0.6186; 0.8637 0.8533 0.3674; 0.8940 0.9077 0.1121; 0.9298 0.5911 0.8140; 0.8176 0.5927 0.5696; 0.9367 0.5929 0.3178; 0.8181 0.5926 0.0791; 0.8471 0.3733 0.8618; 0.8856 0.3662 0.6261; 0.8686 0.3549 0.3769; 0.8791 0.3417 0.1176; 0.9176 0.1034 0.8688; 0.8283 0.1041 0.5937; 0.9266 0.0925 0.3242; 0.6157 0.8859 0.8723; 0.6352 0.8963 0.6245; 0.6162 0.8939 0.3730; 0.6427 0.8782 0.1233; 0.6846 0.6415 0.8121; 0.5650 0.6646 0.5651; 0.6834 0.6576 0.3229; 0.5643 0.6545 0.0680; 0.5946 0.3774 0.8907; 0.6408 0.4044 0.6431; 0.6198 0.3959 0.3852; 0.6299 0.3935 0.1306; 0.6735 0.1526 0.8257; 0.5692 0.1651 0.5751; 0.6857 0.1588 0.3401; 0.6146 0.1313 0.0945; 0.3676 0.8516 0.8773; 0.3831 0.8524 0.6270; 0.3674 0.8534 0.3752; 0.3896 0.8546 0.1256; 0.4302 0.5863 0.8215; 0.3158 0.5895 0.5681; 0.4347 0.5860 0.3208; 0.3098 0.5880 0.0727; 0.3520 0.3543 0.8761; 0.3830 0.3571 0.6275; 0.3703 0.3529 0.3792; 0.3825 0.3477 0.1270; 0.4307 0.0920 0.8297; 0.3202 0.0909 0.5762; 0.4363 0.0886 0.3224; 0.3277 0.0922 0.0737; 0.1116 0.9018 0.8834; 0.1330 0.8971 0.6255; 0.1151 0.8974 0.3748; 0.1438 0.8893 0.1283; 0.1811 0.6627 0.8229; 0.0687 0.6617 0.5700; 0.1808 0.6636 0.3168; 0.0583 0.6654 0.0638; 0.1038 0.3872 0.8734; 0.1300 0.3936 0.6252; 0.1187 0.3951 0.3754; 0.1300 0.3912 0.1227; 0.1744 0.1568 0.8208; 0.0667 0.1579 0.5755; 0.1839 0.1574 0.3247; 0.0670 0.1422 0.0768"}}, "notes_on_the_results": {"doubts": ["In r²SCAN the tetragonal cell has distorted with the cell's own period, and only 57% of the Hf and Zr that could have eight bonds keep them. That can halve its permittivity. The other methods are in a less distorted form.", "The methods disagree widely on the tetragonal phase's mean static permittivity: from 35.0 to 71.6."]}, "run_times": ["one phase's search with PET-MAD, and its r²SCAN+rVV10 relaxations in our DFT code, 3 runs (95 atoms): 912 to 1,065 s each on 4 vCPUs (AMD EPYC).", "one phase's search with PET-MAD, and its r²SCAN+rVV10 relaxations in our DFT code, 3 runs (95 atoms): 923 to 1,369 s each on 8 vCPUs (AMD EPYC).", "one phase's r²SCAN+rVV10 relaxations in our DFT code as a clamped film, with starts and steps from PET-MAD, 3 runs (95 atoms): 152 to 414 s each on 8 vCPUs (AMD EPYC).", "r²SCAN+rVV10 relaxations and responses to fields and strains, for 3 phases, in our DFT code (95 atoms): 2,447 s on 16 vCPUs (AMD EPYC).", "the phases relaxed again in r²SCAN, in our DFT code, with steps from PET-MAD (95 atoms): 250 s on 8 vCPUs (AMD EPYC).", "r²SCAN relaxations and responses to fields and strains, for 3 phases, in our DFT code (95 atoms): 2,078 s on 16 vCPUs (AMD EPYC).", "the phases relaxed again in PBEsol, in our DFT code, with steps from PET-MAD (95 atoms): 133 s on 8 vCPUs (AMD EPYC).", "PBEsol relaxations and responses to fields and strains, for 3 phases, in our DFT code (95 atoms): 1,082 s on 16 vCPUs (AMD EPYC).", "the phases relaxed again in LDA, in our DFT code, with steps from PET-MAD (95 atoms): 379 s on 8 vCPUs (AMD EPYC).", "LDA relaxations and responses to fields and strains, for 3 phases, in our DFT code (95 atoms): 1,010 s on 16 vCPUs (AMD EPYC).", "HSE06 single points in our DFT code, with a search for lower electronic states (95 atoms): 29 s on one H200."]}